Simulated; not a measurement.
{"formula": "SrRhPt2Ga4", "space_group": "R-3m", "property": "plasma frequency and Fermi velocity", "method": {"name": "r²SCAN", "program": "The DFT code and BoltzTraP2 26.3.1", "known_error": "In our tests on 28 metals, its plasma frequencies missed the measured ones by 13% in the median and were mostly too high, most of all in the magnets Fe and FeSn, at 1.7 and 2.6 times the measured."}, "notes": ["BoltzTraP2 interpolated the bands from 169 irreducible k-points. The sums over the Fermi surface are at 300 K, without spin–orbit coupling. The plasma frequency is Drude's, unscreened. All electrons are taken to have one mean free path λ, which isn't calculated. Correlations that make electrons heavier are left out."], "values": {"plasma_frequency_eV": 4.69, "rms_fermi_velocity_1e5_m_per_s": 5.68, "resistivity_times_mean_free_path_1e-16_ohm_m2": 14.9, "lowest_plasma_frequency_eV": 2.39, "highest_plasma_frequency_eV": 5.49, "resistivity_times_mean_free_path_along_best_axis_1e-16_ohm_m2": 11.4, "resistivity_times_mean_free_path_along_worst_axis_1e-16_ohm_m2": 40.0}, "structure": {"cell": {"a": 4.247, "c": 28.158}, "sites": [["Sr", "3a", 0, 0, 0], ["Rh", "3b", 0, 0, 0.5], ["Pt", "6c", 0, 0, 0.2291], ["Ga", "6c", 0, 0, 0.1341], ["Ga", "6c", 0, 0, 0.4065]], "relaxed_in": "r²SCAN", "starting_structure": "a calculated one from the Alexandria database"}, "ground_state": {"method": "r²SCAN", "program": "dft", "energy_above_hull_meV_per_atom": 100, "magnetic_order": "none"}, "notes_on_the_results": {"notes": ["The plasma frequency is 5.49 eV in the ab plane and 2.39 along c, with a root mean square of 4.69. On their own k-mesh, these sums have 0.48 states per eV and atom at the Fermi level.", "The resistivity times λ is 11.4 × 10⁻¹⁶ Ω m² in the ab plane and 40.0 along c, with a harmonic mean of 14.9."]}, "run_times": {"this_property": ["r²SCAN single point with band energies (8 atoms, 392 k-points, bands at 66 k-points): 13 s on 4 vCPUs (AMD EPYC).", "r²SCAN single point with band energies, 2 runs (8 atoms, 392 k-points): 14 s (bands at 320 k-points) and 16 s (bands at 169 k-points) on 16 vCPUs.", "BoltzTraP2, band interpolation and Boltzmann transport, 2 runs (8 atoms, 4 bands): 6 s (66 irreducible k-points) and 6 s (169 irreducible k-points) on 4 vCPUs (AMD EPYC).", "Together these used 9.7 vCPU-minutes."]}}